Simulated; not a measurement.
{"property": "formation energy and charge levels of a defect in a 2D semiconductor or insulator", "host": "monolayer MoS₂ (2H) under 4% biaxial tension", "formula": "MoS2", "defect": "an adatom of C", "symbol": "C_ad", "series": ["Adatoms on monolayer MoS₂ under 4% biaxial tension, with what is put in changing", "C_ad in monolayer MoS₂, with the biaxial strain changing"], "method": "Plane-wave PAW DFT in our DFT code, on a free-standing monolayer that repeats only in its plane, with no symmetry and no vibrations. r²SCAN+rVV10 made 120 rough relaxations in a cell of 48 sites at one k-point, from different sites, remade bonds, random moves and net spins, and from the lowest neutral shapes among 120 relaxations in a learned potential. The search had no starts from the learned potential PET-MAD. In 3,051 other cases its starts gave a neutral form over 0.1 eV (4% of a typical gap) below the other first starts' in 1.0%, and such a form of another defect in 2.4%. That test covered only neutral states. r²SCAN+rVV10 relaxed the lowest few at each charge in the main cell of 108 sites at Γ, and HSE06, which has no dispersion here, relaxed the lowest few of those, and each charge's shape at the next. r²SCAN+rVV10 also tried HSE06's lowest. rev-vdW-DF2 relaxed only r²SCAN+rVV10's lowest, or failing that HSE06's. Each of these three functionals has its own lattice, which is strained and held. Forces were brought under 0.025 eV/Å. The charges from −2 to +2 were tried. The screened hybrid is a single point on HSE06's structure. It is r²SCAN with a share of exact exchange that follows the sheet's calculated screening, from 5% at short range to 100% at long range. Spin–orbit coupling is only in the values that name it, which are single points with any moment along the normal. Each listed charge's lowest state in the main cell was tested by our DFT code's search for lower electronic states. A charged cell is corrected to a lone defect by our own form of the dielectric-slab correction (after Komsa and others, Phys. Rev. X 4, 031044), with r²SCAN+rVV10's static polarisabilities and the far atoms' potentials.", "lab_check_and_known_error": "This kind missed its lab check for levels, sites and ionisation energies, and passed it for the type of doping. The levels were measured by tunnelling in Mo and W dichalcogenides on substrates, while these sheets are free, and are themselves uncertain by 0.1 to 0.35 eV. With spin–orbit shifts added, HSE06's one-electron levels missed 21 measured depths by 0.30 eV on average (14% of the gap, against a mark of 10%), mostly by being shallower, and ordered 87% of clearly different pairs rightly. Its charge transition levels missed 12 by 0.29 eV (15%), the screened hybrid's by 0.27 (14%), and both ordered only 55% rightly. HSE06 had the measured type of doping in 24 of 26 cases, and the site, shape or spin in 10 of 14, some of them measured on thicker crystals, and two hosts' ionisation energies missed by 3% on average. Before doubtful measurements were set aside those were 25 of 29, 10 of 15 and, for three hosts, 6%. No formation energy was checked against a measurement. In r²SCAN+rVV10, and mostly in Mo and W dichalcogenides, a cell about twice as large moved formation energies and levels by 0.02 eV on average (under 1% of the mean energy or gap), though a shallow carrier's can move by 0.2. In that functional VASP repeated 49 formation energies to 0.02 eV on average (0.7% of their mean size), and 99 levels to under 0.01 eV (0.3% of the gap). In 59 cases from across this kind, a search with three times the starts found an HSE06 state that was over 0.1 eV lower (4% of a typical gap) at 10 of 195 charges, by up to 0.85 eV, though at none in a Mo or W dichalcogenide.", "definitions": "A defect counts as named while its guests stay near their sites and no other atom leaves its own by most of a bond. Other defects of the same atoms, such as swaps, weren't searched in full. Charge transition levels are thermodynamic, between the lowest shapes and spins found at each charge, and include the weakly screened energy of charging a sheet in vacuum. Of the band gaps, only the screened hybrid's and G₀W₀'s have that energy too, so a level just beyond another method's edge (a negative depth) can be inside a free sheet's gap. The screened hybrid's depths can be a few tenths of an eV too large, as its gap is mostly wider than G₀W₀'s and lacks spin–orbit coupling. A substrate or a dielectric would narrow the gap, and make donors and acceptors shallower. A carrier spreads over the cell if its mean weight on the outer half of the atoms is over 60% of that on all. A charge that is only such a carrier isn't counted, and a method that doesn't hold a charge has no value for its levels. A defect that is positive at mid-gap acts as a donor, and one that is negative as an acceptor, while a neutral one may still be a deep trap. There two charges are given where a level lies within 0.1 eV, and a neutral defect's spread carrier counts as given up. The screening length is 2π times the in-plane polarisability. One-electron levels are Kohn–Sham eigenvalues above that method's valence band, aligned by the far atoms with no charge correction. They're among the ten bands on either side of the last filled one, less those that spread over the cell. Without spin or spin–orbit coupling each holds two electrons. HSE06's solid reservoirs have r²SCAN+rVV10's cells, which are scaled to its own minimum unless they hold layers, chains or molecules. In a limit that is rich in one of the host's elements, the monolayer sets the other's, and no further compound is considered. A method in which the monolayer is unstable against its elements has no such limits. Heights count from the bent sheet, and nearest atoms are in Å from the defect's middle, with z along the normal. Moments are Hirshfeld's. A small v is a vacancy.", "notes": ["In HSE06 and r²SCAN+rVV10 neutral C_ad is metastable, since the same atoms are lower as another defect, which is described at the end. No barrier between them was calculated, and no other neutral value is of that form.", "C_ad(0) has another spin within 0.05 eV in HSE06, so its spin is undecided.", "In r²SCAN+rVV10 the level to the charge +2 lies well inside the valence band, and isn't listed.", "At the charge -1, HSE06 didn't hold a further electron at the defect, though a run held it with the same atoms as another defect.", "At the charge -2 the atoms ended in HSE06 as another defect than when neutral, or didn't settle, so the levels and the stable charges leave it out."], "host_values": {"lattice_constants_Å": {"HSE06": [3.276], "r²SCAN+rVV10": [3.299], "rev-vdW-DF2": [3.297]}, "bonds_in_HSE06_Å": {"Mo–S": [2.42]}, "band_gap_eV": {"HSE06": 1.29, "screened hybrid": 1.76, "r²SCAN+rVV10": 0.88, "rev-vdW-DF2": 0.9, "r²SCAN+rVV10 with spin–orbit coupling": 0.88}, "valence_band_from_the_vacuum_eV": {"HSE06": -6.16, "screened hybrid": -6.36, "r²SCAN+rVV10": -5.9, "rev-vdW-DF2": -5.94, "r²SCAN+rVV10 with spin–orbit coupling": -5.9}, "static_screening_length_in_r²SCAN+rVV10_Å": 46.4, "formation_energy_eV_per_formula_unit": {"HSE06": -2.77, "r²SCAN+rVV10": -2.63, "rev-vdW-DF2": -2.54}}, "formation_energy_when_neutral_eV": {"caution": "Some of these results are doubtful; see the notes after them.", "from graphite": {"HSE06": 5.11, "r²SCAN+rVV10": 4.87, "rev-vdW-DF2": 4.84}, "notes_on_the_results": {"caution": ["At the charge 0 the same atoms were 1.7 eV lower as another defect, in HSE06, which isn't counted."]}}, "energy_released_as_the_free_neutral_atom_joins_the_sheet_eV": {"HSE06": 2.57, "r²SCAN+rVV10": 2.84, "rev-vdW-DF2": 2.98}, "charge_with_the_Fermi_level_at_mid_gap": {"HSE06": "+1 or 0", "screened hybrid": "+1 or 0", "rev-vdW-DF2": "+1 or 0"}, "charges_stable_within_the_gap": {"HSE06": [1, 0], "screened hybrid": [1, 0]}, "charge_transition_levels": [{"transition": "(+1/0)", "caution": "Some of these results are doubtful; see the notes after them.", "from_the_vacuum_eV": {"HSE06": -5.54, "screened hybrid": -5.53, "r²SCAN+rVV10": -5.58, "rev-vdW-DF2": -5.57, "r²SCAN+rVV10 with spin–orbit coupling": -5.58}, "above_the_valence_band_eV": {"HSE06": 0.61, "screened hybrid": 0.84, "r²SCAN+rVV10": 0.32, "rev-vdW-DF2": 0.37, "r²SCAN+rVV10 with spin–orbit coupling": 0.32}, "below_the_conduction_band_eV": {"HSE06": 0.68, "screened hybrid": 0.92, "r²SCAN+rVV10": 0.56, "rev-vdW-DF2": 0.53, "r²SCAN+rVV10 with spin–orbit coupling": 0.56}, "notes_on_the_results": {"caution": ["At the charge +1 the same atoms were 0.9 eV lower as another defect, in r²SCAN+rVV10's rough search, which isn't counted. At the charge 0 the same atoms were 1.7 eV lower as another defect, in HSE06, which isn't counted."]}}], "agreement_of_the_methods": "HSE06, r²SCAN+rVV10 and rev-vdW-DF2 agree on the sign of the formation energy from the elements, and span 0.27 eV, or 5% of the largest. HSE06, screened hybrid and rev-vdW-DF2 agree on its charge at mid-gap, though a level lies close to there. From the vacuum, the 4 functionals' (+1/0) levels span 0.05 eV, or 4% of HSE06's gap.", "states": [{"charge": 1, "method": "HSE06", "net_spin_μB": 1, "structure": "One C lies 1.39 Å from the sheet's middle plane, with 1 S at 1.62 Å and 2 Mo at 1.96 and 2.45 Å. Of the host's atoms, these have drawn apart: Mo–S from 2.42 to 3.37 Å.", "largest_moments_μB": ["C 0.50", "Mo 0.14", "S 0.09", "Mo 0.09", "S 0.07", "Mo 0.06"], "Bader_charges_e": ["C -0.89"], "one_electron_levels_in_the_gap_eV": {"HSE06": [], "r²SCAN+rVV10 with spin–orbit coupling": ["0.01: filled"]}, "charge_correction_eV": 0.72, "nearest_atoms": ["C 0.00 0.00 1.47", "S 0.94 -1.19 2.03", "Mo -1.31 0.34 0.05", "Mo 2.10 0.20 0.22", "S -1.31 2.29 1.55", "S 0.44 -0.77 -1.27", "S -2.92 -0.68 1.54", "S 2.08 2.18 1.62", "Mo 0.49 -2.73 0.15", "Mo 0.41 3.11 0.07"]}, {"charge": 0, "method": "HSE06", "net_spin_μB": 2, "structure": "One C lies 1.21 Å from the sheet's middle plane, with 1 S at 1.64 Å and 2 Mo at 1.99 and 2.27 Å. Of the host's atoms, these have drawn apart: Mo–S from 2.42 to 3.40 Å.", "largest_moments_μB": ["C 0.55", "Mo 0.52", "Mo 0.21", "Mo 0.10", "Mo 0.10", "S 0.09", "Mo 0.08"], "Bader_charges_e": ["C -0.80"], "one_electron_levels_in_the_gap_eV": {"HSE06": ["0.20: up, filled, 42% on Mo, 30% on S, 28% on C", "0.49: up, filled, 62% on Mo, 29% on S, 9% on C"], "r²SCAN+rVV10 with spin–orbit coupling": ["0.20: filled", "0.46: filled"]}, "nearest_atoms": ["C 0.00 0.00 1.29", "S 0.80 -1.24 2.01", "Mo -1.47 0.29 -0.01", "Mo 2.03 0.03 0.28", "S -1.46 2.18 1.53", "S 0.34 -0.86 -1.28", "S 1.93 2.08 1.62", "Mo 0.38 -2.82 0.15", "S -3.01 -0.75 1.52", "Mo 0.25 3.08 0.07"], "next_states_found": [{"higher_by_eV": {"HSE06": 0.04}, "net_spin_μB": 0, "structure": "One C lies 1.20 Å from the sheet's middle plane, with 1 S at 1.64 Å and 2 Mo at 1.99 and 2.25 Å. Of the host's atoms, these have drawn apart: Mo–S from 2.42 to 3.39 Å. Its moments are opposed (a broken-symmetry state), so this isn't a true gap between multiplets."}, {"higher_by_eV": {"HSE06": 0.17}, "net_spin_μB": 0, "structure": "One C lies 0.10 Å beyond the sheet's outer plane of atoms, with 1 S at 1.63 Å and 2 Mo at 2.06 and 2.54 Å. Of the host's atoms, these have drawn apart: Mo–S from 2.42 to 3.22 Å."}]}], "lowest_neutral_shapes_of_the_search": [{"method": "r²SCAN+rVV10, roughly, in the small cell", "above_the_lowest_eV": 0.0, "net_spin_μB": 0, "structure": "One C lies 0.03 Å beyond the sheet's outer plane of atoms, with 1 S at 1.63 Å and 2 Mo at 2.04 and 2.48 Å. Of the host's atoms, these have drawn apart: Mo–S from 2.44 to 3.24 Å."}, {"method": "r²SCAN+rVV10, roughly, in the small cell", "above_the_lowest_eV": 0.7, "net_spin_μB": 0, "structure": "One C lies 0.70 Å beyond the sheet's outer plane of atoms, bridging two atoms, with 2 S at 1.77 Å and 1 Mo at 2.20 Å."}, {"method": "r²SCAN+rVV10, roughly, in the small cell", "above_the_lowest_eV": 1.11, "net_spin_μB": 0, "structure": "One C lies 1.13 Å beyond the sheet's outer plane of atoms, with 1 S at 1.63 Å and 1 Mo at 2.69 Å."}], "the_same_neutral_atoms_as_another_defect": {"lower_by_eV": {"HSE06": 1.74, "r²SCAN+rVV10": 1.6}, "method": "HSE06", "net_spin_μB": 0, "structure": "One S lies 0.96 Å outwards and 0.70 Å sideways from a site of S, with 1 C at 1.66 Å and 1 Mo at 2.59 Å. From it, that site's other neighbours are 2 Mo at 3.44 Å. One C lies 0.41 Å inwards and 0.21 Å sideways from a site of S, with 1 S at 1.66 Å and 3 Mo at 2.12 (×2) and 2.25 Å."}, "run_times": ["r²SCAN+rVV10 single point in our DFT code (48 atoms): 20 s on 4 vCPUs (AMD EPYC).", "r²SCAN+rVV10 rough relaxations of the search, up to eight in turn, in our DFT code, 23 runs (49 atoms): 69 to 1,583 s each on 4 vCPUs (AMD EPYC 9755).", "relaxations with a learned potential, and not DFT (49 atoms): 6 s on one shared H100.", "r²SCAN+rVV10 single point in our DFT code, 4 runs (108 to 109 atoms): 23 to 168 s each on 16 vCPUs (AMD EPYC, AMD EPYC 9755, Intel Xeon 6975P-C).", "r²SCAN+rVV10 relaxation in our DFT code, 14 runs (109 atoms): 92 to 1,109 s each on 16 vCPUs (AMD EPYC 9755, Intel Xeon 6975P-C).", "HSE06 single point in our DFT code (108 atoms): 11 s on one H200.", "HSE06 relaxation in our DFT code, 13 runs (109 atoms): 13 to 26 s each on one H100.", "r²SCAN+rVV10 search for a lower electronic state in our DFT code, 4 runs (109 atoms): 369 to 905 s each on 16 vCPUs (AMD EPYC 9755).", "HSE06 search for a lower electronic state in our DFT code, 4 runs (109 atoms): 32 to 99 s each on one H100.", "screened hybrid single point in our DFT code (108 atoms): 22 s on one H200.", "screened hybrid single point with a search for a lower electronic state in our DFT code, 3 runs (109 atoms): 71 to 93 s each on one H100.", "rev-vdW-DF2 single point in our DFT code (108 atoms): 31 s on 16 vCPUs (AMD EPYC).", "rev-vdW-DF2 relaxation with a search for a lower electronic state in our DFT code, 3 runs (109 atoms): 272 to 371 s each on 16 vCPUs (AMD EPYC 9755).", "r²SCAN+rVV10 spin–orbit single point in our DFT code (108 atoms): 16 s on one H200.", "r²SCAN+rVV10 spin–orbit single point with a search for a lower electronic state in our DFT code, 2 runs (109 atoms): 27 to 39 s each on one H100."]}